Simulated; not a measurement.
{"formula": "La4RuAu3", "space_group": "P4/mmm", "property": "a calculation that gave no result", "of": {"calculation": "magnetocrystalline anisotropy", "settings": {"functional": "r2SCAN", "self-consistent": false}}, "method": {"name": "magnetocrystalline anisotropy, for the crystal as relaxed in r²SCAN", "program": "dft"}, "notes": ["The remaining notes are on the crystal's structure and ground state.", "The crystal lies 85 meV per atom above another structure of this formula, one built by analogy with a form of La₄AgAu₃, in space group Pm.", "The magnetic orders were compared without spin–orbit coupling, which is strong on Ru, and can change which is lowest."], "caution": "The crystal's structure or ground state is in some doubt; see the notes after the results.", "structure": {"cell": {"a": 3.679, "c": 15.188}, "sites": [["La", "2g", 0, 0, 0.1124], ["La", "2g", 0, 0, 0.3718], ["Ru", "1c", 0.5, 0.5, 0], ["Au", "1d", 0.5, 0.5, 0.5], ["Au", "2h", 0.5, 0.5, 0.2462]], "relaxed_in": "r²SCAN", "starting_structure": "a calculated one from the Alexandria database"}, "ground_state": {"method": "r²SCAN", "program": "dft", "energy_above_hull_meV_per_atom": 85, "magnetic_order": "antiferromagnetic", "kind_of_order_is_decided_in_this_method": false}, "notes_on_the_results": {"notes": ["The anisotropy is not settled, since the spins' response to spin–orbit coupling could not be solved.", "The remaining notes are on the crystal's structure and ground state.", "The magnetic order is undecided, since the lowest states are too close to rank with confidence. DFT often gives a metal weak moments that the real one lacks, so this one's may not be real."]}, "run_times": {"this_calculation": ["r²SCAN single point with force-theorem magnetic anisotropy, stopped by an error (16 atoms, 98 k-points, spin-polarised): 72 s on 16 vCPUs (AMD EPYC)."]}}